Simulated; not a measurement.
{"formula": "Pd5Bi", "space_group": "Cmme", "property": "optical response and colour of a metal", "method": {"name": "r²SCAN", "program": "dft", "known_error": "In our tests on 21 metals, its reflectance near 633 nm missed the measured one by 4 percentage points in the median, but by 19 to 28 in copper, TiN and AuAl₂, and in an earlier test by 38 in VN."}, "notes": ["The spectrum is that of independent particles, without local fields or spin–orbit coupling. The free electrons' damping isn't calculated, but taken as 0.1 eV. The transitions between bands are smeared by 0.1 eV, and their lifetimes, which would smooth peaks and dips, are left out.", "A reflectance is a flat surface's at normal incidence, and the colour is that of its mirror reflection in daylight. They and ε are means over polarisations. The film is free-standing and has that mean ε, and the sunlight is AM1.5G. The sphere is far smaller than the wavelength, and a value for a range is a mean over photon energy.", "The lowest plasmon is taken as the first energy at which ε₁ rises through zero with an ε₂ under 2, or under 5 if that zero is sharp."], "caution": "The crystal's structure or ground state is in some doubt; see the notes after the results.", "structure": {"cell": {"a": 5.729, "b": 7.899, "c": 8.686}, "sites": [["Pd", "4a", 0.25, 0, 0], ["Pd", "4g", 0, 0.25, 0.1731], ["Pd", "4g", 0, 0.25, 0.4945], ["Pd", "8l", 0.25, 0, 0.3392], ["Bi", "4g", 0, 0.25, 0.8231]], "relaxed_in": "r²SCAN", "starting_structure": "a calculated one, made by putting other elements into a structure from the Materials Project or the Crystallography Open Database and relaxing it with the learned potential PET-OMat"}, "values": {"unscreened_plasma_energy_of_free_electrons_eV": 3.82, "least_unscreened_plasma_energy_over_polarisations_eV": 3.57, "polarisation_of_plasmon_and_onset": "along b", "lowest_plasmon_eV": null, "interband_onset_eV": null, "reflectance_percent": {"450 nm": 57, "550 nm": 63, "633 nm": 65, "650 nm": 66}, "permittivity_at_633_nm": {"ε1": -9.8, "ε2": 22}, "interband_ε2": {"0.5 eV": 93, "0.75 eV": 68, "1 eV": 52, "1.25 eV": 41, "1.5 eV": 32, "2 eV": 21, "3 eV": 10, "5 eV": 6.4}, "plasmonic_quality_−ε1/ε2_at_633_nm": 0.45, "colour_CIELAB": {"L*": 83, "a*": -1, "b*": 5, "C*": 5}, "sunlight_absorbed_by_an_opaque_piece_percent": 34, "daylight_through_a_10_nm_film_percent": 23, "width_of_hyperbolic_range_eV": 0.0, "absorption_of_a_small_sphere_in_water_um2_per_um3": {"400 to 700 nm": 18, "700 to 1350 nm": 3.8}, "mean_interband_ε2_from_800_to_2500_nm": 54}, "ground_state": {"method": "r²SCAN", "program": "dft", "energy_above_hull_meV_per_atom": 10, "magnetic_order": "none"}, "notes_on_the_results": {"notes": ["The free electrons' plasma energy is 3.82 eV (3.7 along a, 4.2 along b and 3.6 along c). The plasmon is given for light polarised along b, where the crystal conducts best. That polarisation's ε₁ first rises through zero at 7.86 eV, but with an ε₂ of 3.0 that is too damped to count as a plasmon. With such a loss a zero counts only if its width is under a fifth of its energy, and this one's width is more than that energy. That polarisation has no plasmon up to 24 eV.", "For light polarised along b, the ε₂ of the transitions between bands is already over 1 at 0.3 eV, the lowest energy that is looked at, so no onset is given.", "At 633 nm, depending on the polarisation, it reflects 62% along a, 67% along b and 67% along c, a contrast of 4 points by the unrounded values.", "The absorption of a small sphere of it in water has no strong, clear peak between 0.5 and 5 eV, but rises to 75 μm² per μm³ by 5 eV. The sphere's plasmon needs ε₁ near −3.5 and a small ε₂.", "From 7.43 eV to 7.85 eV, ε₁ is negative for one polarisation and positive for another. But to count as hyperbolic it has to be larger in size than ε₂ in both, and no such range is 0.05 eV wide. Within that stretch it comes nearest at 7.52 eV, where ε is −0.18 + 3.1i along a, −0.21 + 3.3i along b and 0.19 + 3.0i along c.", "The remaining notes are on the crystal's structure and ground state.", "The crystal lies 10 meV per atom above another structure of this formula, one from Alexandria in space group C2/m."]}, "run_times": {"this_property": ["r²SCAN single point with independent-particle optics (12 atoms, 288 k-points, 72-point k-mesh for the optics, 216 bands, k·p interpolation between the k-points): 6.1 min on 4 vCPUs (Intel Xeon)."]}}